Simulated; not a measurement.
{"material": "amorphous SiO₂/largely crystalline HfO₂ with an oxide layer of 75% Al and 25% Sn", "family": "dipole layers between amorphous silica and largely crystalline hafnia", "design": {"dopant": "Sn", "codopant": "Al", "share": 75}, "added_cations_1e14_per_cm2": {"Al": 5.44, "Sn": 1.81}, "method": "Learned potentials made this structure. NEP89 quenched the two films, and PET-MAD relaxed them, and then, with every mass set to 25 u, melted the middle of the stack at 5000 K, held it at 3200 K for 4.5 ps, cooled it to 1400 K in 9 ps and then to 100 K, and relaxed it. r²SCAN at 500 eV (PAW, Γ point, dipole correction) then relaxed it for up to 12 steps, towards 0.12 eV/Å. Atoms tagged 0 stayed where the potentials put them, and those tagged 2 moved as one body. The undoped stacks' and crystalline oxides' values were calculated beforehand in the DFT code, with the same PAW files. A threshold shift is the vacuum step of a blank, which is the same stack with a layer of HfO₂, less this stack's.", "check_against_measurements": "This method missed its check: for six elements, differences between mean shifts were 0.32 V off, where 0.25 was allowed and predicting no change gives 0.44. That supports a large change's direction, and not its size. The other quantities are unchecked. Measured with Al alone, in other stacks: +40 mV for each 10¹⁴/cm² (Suarez-Segovia et al., IEEE Electron Device Letters), and +0.12 V for 0.56 nm of its oxide (Zheng et al., IEEE Transactions on Electron Devices, 2022). No measured shift was compared for Sn.", "limits": "There is no silicon channel, gate metal or fixed charge, and the layer was put at the interface by hand. The potentials have no explicit long-range electrostatics. PET-MAD's energies favour large dipoles more than r²SCAN's do, so it probably exaggerates differences between layers. The slab's free faces can set its gap. The melt's height is fixed by an assumed volume for each oxide, which the added thickness mostly repeats.", "note": "This is one small glass. Its step scatters from glass to glass by 0.6 to 1.2 V, depending on the layer, so only the mean of many is a prediction. A state's shares are as the DFT code divides it among the atoms, and another division would give other shares.", "zero_of_the_shifts": "The blank only adds HfO₂ to HfO₂, which should shift nothing, yet its vacuum step lies 0.26 ± 0.05 V from that of the stack with no layer, for an unknown cause. So the zero of these shifts is unsure by about that much, and those from the blank were mostly more negative than the measured ones. This layer's mean shift is negative from the blank and positive from the stack with no layer, so the calculation doesn't show which way it moves a threshold.", "threshold_shift_of_all_cells_V": {"mean": -0.05, "standard_error": 0.076, "cells": 117, "mean_from_the_stack_with_no_layer": 0.253}, "r2SCAN": {"vacuum_step_hafnia_less_silica_eV": -1.749, "slab_gap_eV": 2.405, "highest_filled_state_shares": {"Si": 0.02, "O": 0.94, "Hf": 0.03, "Sn": 0.0, "Al": 0.01}, "lowest_empty_state_shares": {"Si": 0.04, "O": 0.54, "Hf": 0.0, "Sn": 0.4, "Al": 0.02}, "threshold_shift_V": 0.055, "largest_force_left_eV_per_angstrom": 0.098, "dopants": {"Al": {"effective_coordination_number": 4.18, "oxygen_bond_angstrom": 1.804, "share_of_its_oxygens_on_Si": 0.38, "share_of_its_oxygens_on_Hf": 0.48}, "Sn": {"effective_coordination_number": 4.18, "oxygen_bond_angstrom": 1.983, "share_of_its_oxygens_on_Si": 0.57, "share_of_its_oxygens_on_Hf": 0.0}}, "Si_O_Si_bridges": 42, "oxygens_on_one_Si": 12, "O_O_bonds": 0}, "structure_from_the_learned_potentials": {"cell_angstrom": [10.5, 10.5, 29.0], "elements": "Si O O O O O Si O O O O O Si Si O Si O O O Si O O O Si O Si Si Si O O Si Si O Si Si Si O O O Si Si O Si O O Si O O O O O Si O Si O O O O Si O Si O Si O O O O O O O O O O O O O O O Hf Hf O O O O O Hf Hf Hf Hf O O O O O O O Hf O Hf Hf O Hf O Hf Hf O O O O O Hf O O O O O O Hf O O O Hf O O Hf Hf O Hf O O Hf O Hf Hf O Hf O O O O O O Hf Hf O O O Sn Al Al Al O O O O O Al Sn O O Al O O O Al", "tags": "110111110011111110000100100001110110001000001000001010101010001011100111111222121221212111212211212222212221112112122112121111122212212211122211111111111111111111111", "positions_angstrom": [[0.271, 2.878, 11.3], [3.032, 6.894, 15.062], [5.498, 1.942, 8.019], [7.77, 8.448, 13.471], [5.947, 2.358, 11.962], [3.843, 7.293, 10.355], [2.518, 6.701, 9.683], [7.533, 4.249, 11.354], [8.62, 5.064, 6.919], [3.021, 6.167, 8.225], [2.323, 10.486, 14.082], [9.099, 6.572, 11.702], [4.729, 8.528, 10.894], [7.32, 3.063, 12.487], [3.989, 4.091, 11.685], [0.872, 3.325, 14.086], [5.429, 8.285, 12.334], [2.45, 4.68, 6.016], [6.457, 4.384, 8.248], [3.416, 8.642, 6.48], [3.221, 0.674, 7.659], [8.374, 5.78, 9.4], [1.993, 8.897, 7.276], [6.089, 3.212, 7.197], [1.651, 4.462, 13.169], [8.752, 9.887, 7.541], [2.376, 6.126, 6.71], [6.188, 8.374, 8.031], [5.011, 3.895, 6.193], [4.028, 1.786, 10.177], [2.413, 4.436, 11.708], [4.404, 2.492, 11.628], [9.232, 0.253, 6.242], [8.711, 5.244, 10.9], [4.321, 7.325, 15.893], [0.744, 7.982, 7.803], [3.233, 3.182, 8.012], [9.786, 8.64, 7.714], [1.203, 7.64, 9.353], [7.53, 5.58, 8.035], [8.826, 3.444, 6.82], [0.48, 1.343, 7.859], [0.002, 1.269, 6.3], [3.533, 9.895, 5.45], [1.997, 5.699, 10.823], [3.462, 3.5, 6.412], [7.404, 2.807, 6.349], [4.726, 8.61, 7.413], [8.807, 0.345, 8.86], [3.287, 2.171, 5.506], [10.36, 9.865, 12.337], [3.953, 1.818, 8.561], [0.361, 2.238, 12.849], [2.821, 0.724, 6.053], [1.798, 3.148, 10.921], [9.991, 2.781, 5.893], [7.334, 3.866, 13.861], [9.069, 2.975, 8.362], [6.196, 8.48, 13.803], [6.768, 6.92, 7.613], [9.789, 1.638, 8.92], [0.836, 6.633, 6.872], [3.105, 1.394, 14.347], [7.237, 9.408, 7.367], [3.495, 9.639, 11.21], [10.278, 1.646, 10.426], [10.005, 4.24, 11.03], [3.229, 7.18, 5.799], [1.272, 0.677, 5.539], [8.337, 5.44, 16.243], [10.054, 3.718, 14.84], [5.866, 8.7, 9.666], [1.012, 3.529, 17.768], [0.976, 5.318, 19.501], [6.232, 8.998, 19.594], [10.049, 5.405, 23.501], [1.992, 5.411, 23.54], [7.56, 3.663, 21.732], [2.305, 1.989, 18.207], [0.844, 0.155, 23.121], [8.976, 8.956, 19.818], [10.086, 3.654, 21.544], [1.993, 8.904, 23.54], [9.791, 0.388, 14.862], [4.793, 5.417, 23.482], [10.279, 0.245, 19.432], [3.424, 8.91, 22.006], [10.264, 3.63, 19.444], [2.153, 5.337, 17.777], [3.757, 8.824, 19.626], [4.795, 1.916, 23.484], [9.376, 6.972, 18.085], [10.086, 7.157, 21.544], [4.834, 7.162, 21.524], [0.976, 1.904, 19.73], [8.89, 1.794, 19.875], [8.677, 5.412, 22.028], [0.839, 6.028, 16.375], [8.676, 1.913, 22.028], [0.844, 7.157, 23.123], [7.562, 7.164, 21.733], [6.085, 0.165, 23.116], [4.793, 8.914, 23.48], [2.304, 9.179, 17.815], [0.845, 3.656, 23.123], [2.306, 0.157, 21.722], [4.834, 3.66, 21.527], [3.589, 0.337, 17.969], [1.017, 0.371, 17.59], [3.721, 5.489, 19.848], [6.086, 3.664, 23.115], [3.578, 1.815, 12.85], [6.701, 7.194, 17.973], [7.233, 5.414, 23.545], [3.619, 1.944, 19.905], [2.308, 3.66, 21.725], [10.049, 8.913, 23.5], [7.77, 8.889, 18.134], [4.23, 6.467, 17.335], [1.995, 1.906, 23.54], [6.06, 2.032, 19.082], [6.086, 7.164, 23.112], [1.918, 7.264, 18.379], [1.289, 7.789, 13.135], [5.029, 7.119, 19.259], [7.885, 5.494, 18.274], [1.02, 9.148, 19.526], [3.425, 1.909, 22.008], [7.236, 1.916, 23.55], [7.558, 0.166, 21.734], [4.802, 3.687, 19.433], [7.233, 8.916, 23.546], [3.424, 5.412, 22.008], [5.038, 0.11, 19.358], [2.305, 7.16, 21.721], [8.676, 8.915, 22.027], [8.87, 8.578, 16.381], [5.63, 7.338, 14.905], [8.68, 3.618, 18.206], [4.833, 0.163, 21.527], [10.053, 1.906, 23.497], [10.084, 0.153, 21.541], [0.202, 7.23, 19.557], [7.711, 1.811, 17.909], [10.06, 6.992, 14.577], [8.366, 1.815, 12.519], [8.981, 5.399, 19.985], [9.595, 7.965, 12.944], [10.109, 9.926, 16.232], [1.327, 7.264, 15.033], [5.117, 10.343, 16.028], [6.323, 10.461, 17.449], [4.105, 8.868, 16.503], [9.015, 0.19, 17.753], [2.003, 2.501, 14.909], [1.074, 8.765, 16.148], [9.537, 6.797, 16.248], [1.963, 9.494, 12.468], [7.566, 2.595, 16.203], [6.183, 5.13, 19.277], [9.608, 0.85, 13.241], [3.54, 3.65, 17.865], [5.832, 9.862, 14.525], [4.159, 1.228, 15.531], [8.328, 3.894, 15.273]]}, "structure_after_r2SCAN": {"cell_angstrom": [10.5, 10.5, 29.0], "elements": "Si O O O O O Si O O O O O Si Si O Si O O O Si O O O Si O Si Si Si O O Si Si O Si Si Si O O O Si Si O Si O O Si O O O O O Si O Si O O O O Si O Si O Si O O O O O O O O O O O O O O O Hf Hf O O O O O Hf Hf Hf Hf O O O O O O O Hf O Hf Hf O Hf O Hf Hf O O O O O Hf O O O O O O Hf O O O Hf O O Hf Hf O Hf O O Hf O Hf Hf O Hf O O O O O O Hf Hf O O O Sn Al Al Al O O O O O Al Sn O O Al O O O Al", "tags": "110111110011111110000100100001110110001000001000001010101010001011100111111222121221212111212211212222212221112112122112121111122212212211122211111111111111111111111", "positions_angstrom": [[0.405, 2.938, 11.193], [3.286, 6.963, 14.699], [5.498, 1.942, 8.019], [7.98, 8.603, 13.222], [6.051, 2.348, 11.871], [3.888, 7.382, 10.282], [2.556, 6.752, 9.666], [7.639, 4.211, 11.163], [8.62, 5.064, 6.919], [3.021, 6.167, 8.225], [2.53, 10.485, 13.961], [9.161, 6.569, 11.629], [4.82, 8.578, 10.821], [7.428, 3.081, 12.338], [4.137, 4.14, 11.564], [1.019, 3.324, 13.989], [5.558, 8.284, 12.217], [2.45, 4.68, 6.016], [6.457, 4.384, 8.248], [3.416, 8.642, 6.48], [3.221, 0.674, 7.659], [8.431, 5.839, 9.34], [1.993, 8.897, 7.276], [6.089, 3.212, 7.197], [1.841, 4.456, 13.117], [8.752, 9.887, 7.541], [2.376, 6.126, 6.71], [6.188, 8.374, 8.031], [5.011, 3.895, 6.193], [4.069, 1.784, 10.159], [2.561, 4.473, 11.637], [4.516, 2.537, 11.543], [9.232, 0.253, 6.242], [8.806, 5.257, 10.8], [4.544, 7.352, 15.597], [0.744, 7.982, 7.803], [3.233, 3.182, 8.012], [9.786, 8.64, 7.714], [1.213, 7.659, 9.355], [7.53, 5.58, 8.035], [8.826, 3.444, 6.82], [0.48, 1.343, 7.859], [0.002, 1.269, 6.3], [3.533, 9.895, 5.45], [2.097, 5.762, 10.833], [3.462, 3.5, 6.412], [7.404, 2.807, 6.349], [4.726, 8.61, 7.413], [8.807, 0.345, 8.86], [3.287, 2.171, 5.506], [10.515, 9.938, 12.123], [3.953, 1.818, 8.561], [0.522, 2.274, 12.727], [2.821, 0.724, 6.053], [1.923, 3.22, 10.806], [9.991, 2.781, 5.893], [7.448, 3.962, 13.662], [9.069, 2.975, 8.362], [6.414, 8.548, 13.604], [6.768, 6.92, 7.613], [9.789, 1.638, 8.92], [0.836, 6.633, 6.872], [3.24, 1.424, 14.23], [7.237, 9.408, 7.367], [3.66, 9.745, 11.111], [10.382, 1.678, 10.382], [10.127, 4.29, 10.934], [3.229, 7.18, 5.799], [1.272, 0.677, 5.539], [8.517, 5.5, 15.951], [10.182, 3.723, 14.69], [5.953, 8.737, 9.63], [1.22, 3.559, 17.456], [1.188, 5.324, 19.203], [6.42, 9.015, 19.278], [10.243, 5.422, 23.16], [2.186, 5.428, 23.199], [7.754, 3.68, 21.391], [2.5, 2.008, 17.846], [1.038, 0.173, 22.78], [9.155, 8.981, 19.485], [10.28, 3.672, 21.202], [2.187, 8.922, 23.199], [10.019, 0.425, 14.638], [4.987, 5.434, 23.141], [10.469, 0.261, 19.106], [3.618, 8.927, 21.664], [10.47, 3.646, 19.107], [2.392, 5.341, 17.5], [3.947, 8.835, 19.314], [4.989, 1.934, 23.142], [9.61, 6.965, 17.775], [10.28, 7.174, 21.203], [5.028, 7.179, 21.182], [1.168, 1.908, 19.371], [9.081, 1.82, 19.544], [8.871, 5.43, 21.687], [1.1, 6.026, 16.074], [8.87, 1.93, 21.687], [1.038, 7.175, 22.781], [7.756, 7.182, 21.391], [6.278, 0.182, 22.774], [4.987, 8.932, 23.138], [2.506, 9.173, 17.524], [1.039, 3.674, 22.782], [2.5, 0.174, 21.381], [5.027, 3.677, 21.186], [3.773, 0.338, 17.676], [1.196, 0.358, 17.241], [3.903, 5.496, 19.498], [6.28, 3.681, 22.774], [3.643, 1.91, 12.748], [6.911, 7.223, 17.662], [7.427, 5.432, 23.204], [3.793, 1.982, 19.562], [2.502, 3.677, 21.384], [10.243, 8.93, 23.159], [7.962, 8.921, 17.807], [4.435, 6.469, 17.012], [2.189, 1.924, 23.199], [6.25, 2.048, 18.788], [6.28, 7.182, 22.771], [2.144, 7.267, 18.09], [1.464, 7.873, 12.876], [5.234, 7.134, 18.932], [8.082, 5.519, 17.964], [1.205, 9.165, 19.201], [3.619, 1.927, 21.667], [7.43, 1.933, 23.209], [7.752, 0.184, 21.392], [4.998, 3.698, 19.097], [7.427, 8.933, 23.205], [3.618, 5.429, 21.667], [5.232, 0.125, 19.049], [2.499, 7.177, 21.38], [8.87, 8.933, 21.685], [9.116, 8.595, 16.096], [5.914, 7.384, 14.701], [8.887, 3.641, 17.872], [5.026, 0.18, 21.186], [10.247, 1.924, 23.155], [10.278, 0.17, 21.2], [0.418, 7.225, 19.243], [7.893, 1.834, 17.614], [10.286, 6.978, 14.302], [8.488, 1.855, 12.393], [9.184, 5.423, 19.656], [9.783, 8.019, 12.734], [10.365, 9.946, 15.982], [1.563, 7.256, 14.741], [5.291, 10.384, 15.792], [6.514, 10.49, 17.169], [4.319, 8.881, 16.236], [9.199, 0.223, 17.44], [2.112, 2.472, 14.844], [1.293, 8.737, 15.859], [9.776, 6.813, 15.964], [2.092, 9.614, 12.295], [7.669, 2.629, 15.928], [6.368, 5.155, 18.943], [9.754, 0.892, 13.043], [3.762, 3.649, 17.515], [6.021, 9.933, 14.299], [4.353, 1.301, 15.354], [8.465, 3.939, 15.049]]}, "run_times": ["melt and quench of 2 cells with the learned potential PET-MAD, 64 runs (165 atoms): 2,051 to 6,573 s each on 4 vCPUs (AMD EPYC, Intel Xeon).", "r²SCAN relaxation, 127 runs (165 atoms): 98 to 1,062 s each on 16 vCPUs (AMD EPYC, Intel Xeon).", "HSE06 single point, 3 runs (165 atoms): 389 to 684 s each on 16 vCPUs (AMD EPYC)."]}